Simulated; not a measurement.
{"material": "amorphous SiO₂/largely crystalline HfO₂ with an oxide layer of 50% Ba and 50% Mg, at 10.9×10¹⁴ cations/cm²", "family": "thinner and thicker dipole layers between amorphous silica and largely crystalline hafnia", "design": {"dopant": "Ba", "codopant": "Mg", "share": 50, "cations": 12}, "added_cations_1e14_per_cm2": {"Ba": 5.44, "Mg": 5.44}, "method": "Learned potentials made this structure. NEP89 quenched the two films, and PET-MAD relaxed them, and then, with every mass set to 25 u, melted the middle of the stack at 5000 K, held it at 3200 K for 4.5 ps, cooled it to 1400 K in 9 ps and then to 100 K, and relaxed it. r²SCAN at 500 eV (PAW, Γ point, dipole correction) then relaxed it for up to 12 steps, towards 0.12 eV/Å. Atoms tagged 0 stayed where the potentials put them, and those tagged 2 moved as one body. The undoped stacks' and crystalline oxides' values were calculated beforehand in the DFT code, with the same PAW files. A threshold shift is the vacuum step of a blank, which is the same stack with a layer of HfO₂, less this stack's. The blank's layer has as many cations as this one. What HSE06 adds to the blank is taken from a blank with eight. No cell was tested for whether bonds still join the silica to the hafnia.", "check_against_measurements": "At this dose the method failed its check. With La, Al and Y, mean shifts from the blank were 0.37 V off, where predicting no shift gives 0.29, though the three came out in the measured order. From the stack with no layer, which wasn't the check's zero, they were 0.20 V off. The measured values were interpolated or scaled from other doses, and the other elements and quantities are unchecked at this one. No measured shift was compared for Ba. Measured with Mg alone, in other stacks: −0.2 V (Ritzenthaler et al., ICICDT 2015) and −0.5 V (Sato et al., VLSI Symposium 2008), both at unknown doses.", "limits": "There is no silicon channel, gate metal or fixed charge, and the layer was put at the interface by hand. The potentials have no explicit long-range electrostatics. PET-MAD's energies favour large dipoles more than r²SCAN's do, so it probably exaggerates differences between layers. The slab's free faces can set its gap. The melt's height is fixed by an assumed volume for each oxide, which the added thickness mostly repeats.", "note": "This is one small glass. Its step scatters from glass to glass by 0.6 to 1.2 V, depending on the layer, so only the mean of many is a prediction. A state's shares are as the DFT code divides it among the atoms, and another division would give other shares.", "zero_of_the_shifts": "The blank only adds HfO₂ to HfO₂, which should shift nothing, yet its vacuum step lies 0.41 ± 0.05 V from that of the stack with no layer, for an unknown cause. So the zero of these shifts is unsure by about that much, and those from the blank were mostly more negative than the measured ones.", "threshold_shift_of_all_cells_V": {"mean": -1.386, "standard_error": 0.094, "cells": 127, "mean_from_the_stack_with_no_layer": -0.976}, "r2SCAN": {"vacuum_step_hafnia_less_silica_eV": 0.457, "slab_gap_eV": 3.507, "highest_filled_state_shares": {"Si": 0.0, "O": 0.94, "Hf": 0.04, "Ba": 0.0, "Mg": 0.03}, "lowest_empty_state_shares": {"Si": 0.23, "O": 0.67, "Hf": 0.0, "Ba": 0.09, "Mg": 0.01}, "threshold_shift_V": -1.822, "largest_force_left_eV_per_angstrom": 0.1, "dopants": {"Ba": {"effective_coordination_number": 5.49, "oxygen_bond_angstrom": 2.73, "share_of_its_oxygens_on_Si": 0.84, "share_of_its_oxygens_on_Hf": 0.23}, "Mg": {"effective_coordination_number": 4.1, "oxygen_bond_angstrom": 2.003, "share_of_its_oxygens_on_Si": 0.47, "share_of_its_oxygens_on_Hf": 0.47}}, "Si_O_Si_bridges": 42, "oxygens_on_one_Si": 14, "O_O_bonds": 0}, "structure_from_the_learned_potentials": {"cell_angstrom": [10.5, 10.5, 30.0], "elements": "Si O O O O Si Si O O O Si O Si O O Si Si O Si Si O O O O O O O Si O O Si O O O O O O O Si O Si Si O O Si O Si O O O O Si O O O O Si O O O Si O O Si O O Si O O Si Si Si O O O O Hf O O Hf Hf O O O O O Hf O O O O O Hf O O O Hf O O O O O O Hf O O Hf Hf Hf O O O O O Hf O O Hf Hf Hf O O Hf O O Hf O O O O Hf Hf O O Hf O Hf O Hf Hf O Hf Hf O Ba O Ba O O O Mg Mg O Mg O O O Ba O Mg O Mg Ba O Ba O Mg Ba", "tags": "111110100100100011010101010011010011110010011010100100100001111001011011112111211211121112121122212211112122121221111112222221212122112222122222111111111111111111111111", "positions_angstrom": [[8.678, 1.986, 12.561], [6.654, 9.861, 15.116], [3.601, 10.048, 10.601], [9.891, 9.543, 12.357], [9.124, 4.195, 9.938], [1.683, 9.349, 5.883], [9.726, 5.829, 9.628], [3.358, 4.165, 8.479], [4.925, 0.256, 5.64], [9.251, 6.592, 10.979], [9.61, 0.079, 6.067], [5.833, 0.377, 8.107], [5.235, 2.17, 10.689], [0.012, 7.313, 8.759], [5.95, 8.423, 5.311], [5.747, 9.278, 8.377], [8.176, 2.887, 9.843], [4.889, 2.964, 12.098], [7.364, 8.308, 6.155], [6.358, 0.237, 13.807], [2.105, 6.207, 7.726], [9.348, 5.694, 15.373], [8.967, 1.576, 5.889], [1.911, 8.206, 11.267], [4.511, 8.769, 7.432], [5.926, 8.933, 9.938], [7.072, 8.589, 7.738], [4.584, 9.181, 5.838], [8.726, 1.753, 10.899], [1.667, 0.27, 12.193], [1.116, 0.447, 8.188], [5.121, 4.2, 14.396], [8.209, 4.13, 6.579], [3.106, 8.949, 5.16], [4.532, 7.985, 11.748], [2.759, 6.186, 12.756], [6.529, 3.122, 10.151], [5.752, 0.692, 10.887], [8.014, 2.541, 6.811], [8.266, 6.064, 8.48], [7.546, 8.893, 16.152], [0.682, 6.831, 7.354], [0.907, 7.991, 6.276], [0.791, 10.112, 14.644], [5.054, 9.591, 11.248], [1.533, 2.036, 8.173], [0.334, 0.057, 13.181], [8.243, 2.182, 8.383], [1.096, 5.177, 9.799], [2.145, 10.183, 7.195], [6.48, 2.259, 6.403], [2.065, 9.813, 10.958], [10.131, 0.107, 7.625], [10.202, 5.732, 6.698], [7.703, 0.858, 13.183], [7.892, 6.78, 5.986], [8.597, 5.654, 6.93], [3.987, 2.076, 7.213], [8.492, 9.428, 5.748], [5.48, 1.532, 14.33], [4.58, 2.811, 13.754], [3.542, 6.256, 10.161], [10.18, 1.603, 13.143], [5.31, 1.259, 6.844], [0.48, 10.253, 5.189], [3.805, 2.179, 9.838], [3.064, 2.584, 8.411], [1.137, 10.285, 9.672], [1.185, 6.854, 15.751], [2.675, 5.5, 9.046], [3.183, 7.148, 11.539], [0.358, 5.372, 15.81], [1.876, 3.088, 19.04], [8.954, 8.363, 19.226], [2.005, 9.35, 23.027], [7.233, 0.263, 21.168], [7.319, 9.518, 19.529], [7.26, 7.997, 21.017], [9.003, 9.35, 23.025], [3.88, 9.627, 19.332], [2.045, 6.716, 20.759], [3.755, 9.024, 24.839], [3.564, 8.035, 20.574], [5.342, 5.69, 19.049], [0.289, 0.26, 21.2], [2.0, 1.377, 22.825], [0.178, 4.258, 19.281], [0.224, 5.461, 21.027], [3.756, 5.495, 21.179], [5.504, 4.098, 23.025], [3.931, 3.484, 17.265], [9.005, 4.102, 23.028], [5.483, 6.887, 20.682], [3.61, 8.752, 17.608], [3.754, 1.331, 24.779], [0.253, 6.583, 24.79], [3.756, 10.463, 23.309], [8.881, 5.709, 18.975], [7.254, 6.582, 24.785], [2.005, 4.102, 23.024], [5.499, 0.415, 19.161], [7.289, 2.799, 20.936], [3.791, 0.281, 21.198], [5.5, 1.712, 20.756], [0.257, 3.772, 24.838], [7.212, 5.504, 21.069], [5.504, 7.877, 24.415], [0.253, 10.465, 23.31], [7.237, 4.285, 19.362], [7.253, 3.772, 24.84], [0.883, 8.658, 17.823], [0.253, 9.025, 24.838], [9.002, 1.378, 22.828], [3.703, 2.784, 20.762], [3.745, 4.143, 19.164], [5.652, 8.338, 19.184], [2.164, 5.795, 18.976], [9.024, 1.728, 20.722], [8.988, 6.916, 20.643], [9.003, 7.878, 24.416], [9.005, 6.629, 22.831], [3.755, 6.582, 24.787], [5.503, 2.626, 24.414], [5.502, 1.377, 22.829], [0.254, 1.332, 24.781], [1.977, 1.641, 20.687], [7.252, 9.023, 24.839], [0.248, 2.801, 20.867], [5.502, 6.625, 22.832], [0.437, 7.991, 20.709], [9.004, 2.626, 24.414], [2.003, 7.879, 24.419], [5.587, 3.088, 19.204], [9.074, 0.386, 19.238], [0.254, 5.217, 23.316], [5.505, 9.348, 23.023], [3.755, 5.215, 23.314], [7.255, 1.331, 24.786], [0.164, 9.545, 19.417], [7.254, 5.214, 23.313], [2.003, 6.629, 22.834], [2.004, 2.627, 24.411], [7.255, 10.465, 23.312], [3.754, 3.773, 24.839], [1.446, 3.554, 12.266], [5.575, 9.784, 12.799], [10.191, 7.223, 13.296], [3.04, 2.525, 13.968], [8.986, 8.63, 15.526], [8.975, 3.145, 19.082], [8.144, 5.93, 16.887], [2.885, 5.866, 14.729], [7.403, 9.828, 17.468], [5.12, 7.465, 17.411], [0.389, 4.541, 17.205], [1.27, 4.569, 14.708], [2.044, 0.218, 19.208], [6.348, 1.708, 17.026], [8.305, 3.499, 12.819], [5.158, 4.735, 16.354], [6.863, 7.439, 16.488], [2.334, 7.237, 17.381], [1.89, 2.292, 16.369], [6.954, 4.407, 17.249], [8.9, 9.148, 10.014], [3.941, 6.28, 16.32], [0.308, 8.814, 16.028], [6.641, 5.15, 12.218]]}, "structure_after_r2SCAN": {"cell_angstrom": [10.5, 10.5, 30.0], "elements": "Si O O O O Si Si O O O Si O Si O O Si Si O Si Si O O O O O O O Si O O Si O O O O O O O Si O Si Si O O Si O Si O O O O Si O O O O Si O O O Si O O Si O O Si O O Si Si Si O O O O Hf O O Hf Hf O O O O O Hf O O O O O Hf O O O Hf O O O O O O Hf O O Hf Hf Hf O O O O O Hf O O Hf Hf Hf O O Hf O O Hf O O O O Hf Hf O O Hf O Hf O Hf Hf O Hf Hf O Ba O Ba O O O Mg Mg O Mg O O O Ba O Mg O Mg Ba O Ba O Mg Ba", "tags": "111110100100100011010101010011010011110010011010100100100001111001011011112111211211121112121122212211112122121221111112222221212122112222122222111111111111111111111111", "positions_angstrom": [[8.771, 2.005, 12.505], [6.684, 9.901, 15.021], [3.655, 10.031, 10.477], [10.047, 9.617, 12.236], [9.162, 4.212, 9.891], [1.683, 9.349, 5.883], [9.686, 5.857, 9.613], [3.358, 4.165, 8.479], [4.925, 0.256, 5.64], [9.211, 6.619, 10.957], [9.61, 0.079, 6.067], [5.833, 0.377, 8.107], [5.253, 2.235, 10.66], [0.012, 7.313, 8.759], [5.95, 8.423, 5.311], [5.747, 9.278, 8.377], [8.194, 2.914, 9.83], [4.906, 3.089, 12.017], [7.364, 8.308, 6.155], [6.456, 0.246, 13.693], [2.105, 6.207, 7.726], [9.416, 5.784, 15.186], [8.967, 1.576, 5.889], [1.938, 8.236, 11.208], [4.511, 8.769, 7.432], [5.984, 8.955, 9.926], [7.072, 8.589, 7.738], [4.584, 9.181, 5.838], [8.771, 1.764, 10.848], [1.819, 0.34, 12.13], [1.116, 0.447, 8.188], [5.358, 4.204, 14.316], [8.209, 4.13, 6.579], [3.106, 8.949, 5.16], [4.528, 8.033, 11.711], [2.779, 6.208, 12.667], [6.558, 3.151, 10.108], [5.734, 0.751, 10.906], [8.014, 2.541, 6.811], [8.266, 6.064, 8.48], [7.661, 8.988, 16.002], [0.682, 6.831, 7.354], [0.907, 7.991, 6.276], [0.917, 10.188, 14.544], [5.095, 9.606, 11.203], [1.533, 2.036, 8.173], [0.463, 0.128, 13.091], [8.243, 2.182, 8.383], [1.136, 5.198, 9.818], [2.145, 10.183, 7.195], [6.48, 2.259, 6.403], [2.129, 9.838, 10.907], [10.131, 0.107, 7.625], [10.202, 5.732, 6.698], [7.844, 0.852, 13.148], [7.892, 6.78, 5.986], [8.597, 5.654, 6.93], [3.987, 2.076, 7.213], [8.492, 9.428, 5.748], [5.542, 1.531, 14.134], [4.693, 2.877, 13.675], [3.579, 6.3, 10.095], [10.295, 1.661, 13.042], [5.31, 1.259, 6.844], [0.48, 10.253, 5.189], [3.812, 2.188, 9.827], [3.064, 2.584, 8.411], [1.144, 10.296, 9.662], [1.252, 6.926, 15.604], [2.675, 5.5, 9.046], [3.208, 7.177, 11.468], [0.416, 5.447, 15.646], [2.005, 3.279, 18.854], [9.103, 8.56, 19.021], [2.14, 9.568, 22.795], [7.376, 0.477, 20.931], [7.458, 9.706, 19.323], [7.402, 8.202, 20.8], [9.139, 9.568, 22.793], [4.018, 9.825, 19.098], [2.176, 6.928, 20.543], [3.891, 9.242, 24.607], [3.683, 8.243, 20.343], [5.434, 5.924, 18.79], [0.431, 0.467, 20.964], [2.136, 1.595, 22.593], [0.305, 4.445, 19.114], [0.359, 5.675, 20.818], [3.894, 5.704, 20.94], [5.639, 4.316, 22.793], [4.036, 3.659, 17.085], [9.14, 4.32, 22.797], [5.612, 7.092, 20.46], [3.739, 8.876, 17.416], [3.889, 1.549, 24.548], [0.388, 6.801, 24.558], [3.891, 10.68, 23.077], [9.023, 5.898, 18.766], [7.39, 6.8, 24.553], [2.141, 4.319, 22.792], [5.633, 0.625, 18.905], [7.417, 3.003, 20.727], [3.927, 0.482, 20.948], [5.625, 1.908, 20.527], [0.392, 3.99, 24.606], [7.325, 5.716, 20.836], [5.639, 8.095, 24.183], [0.389, 10.682, 23.078], [7.372, 4.461, 19.179], [7.388, 3.99, 24.608], [1.02, 8.798, 17.647], [0.389, 9.243, 24.606], [9.137, 1.596, 22.596], [3.833, 2.989, 20.563], [3.861, 4.339, 18.976], [5.785, 8.552, 18.988], [2.266, 5.972, 18.762], [9.152, 1.92, 20.5], [9.128, 7.123, 20.431], [9.139, 8.096, 24.184], [9.141, 6.847, 22.599], [3.891, 6.799, 24.555], [5.639, 2.844, 24.183], [5.637, 1.595, 22.597], [0.389, 1.549, 24.55], [2.111, 1.839, 20.467], [7.388, 9.241, 24.608], [0.375, 3.007, 20.666], [5.637, 6.843, 22.6], [0.579, 8.202, 20.504], [9.14, 2.844, 24.182], [2.139, 8.097, 24.187], [5.711, 3.3, 19.005], [9.23, 0.593, 18.996], [0.39, 5.434, 23.084], [5.64, 9.566, 22.791], [3.89, 5.433, 23.082], [7.39, 1.548, 24.554], [0.302, 9.743, 19.214], [7.39, 5.432, 23.081], [2.138, 6.847, 22.602], [2.14, 2.844, 24.179], [7.391, 10.682, 23.08], [3.889, 3.99, 24.607], [1.573, 3.585, 12.197], [5.805, 9.696, 12.681], [10.367, 7.277, 13.161], [3.156, 2.658, 13.948], [9.074, 8.714, 15.311], [9.098, 3.328, 18.883], [8.281, 6.068, 16.75], [2.916, 5.955, 14.637], [7.605, 9.98, 17.272], [5.23, 7.572, 17.27], [0.464, 4.625, 17.029], [1.317, 4.65, 14.543], [2.179, 0.426, 18.954], [6.579, 1.908, 16.821], [8.369, 3.504, 12.765], [5.29, 4.888, 16.224], [6.984, 7.548, 16.368], [2.452, 7.385, 17.2], [1.995, 2.398, 16.31], [7.099, 4.553, 17.07], [8.912, 9.222, 10.023], [4.061, 6.42, 16.114], [0.378, 8.895, 15.887], [6.772, 5.258, 12.303]]}, "run_times": ["melt and quench of 2 cells with the learned potential PET-MAD, 64 runs (168 atoms): 2,081 to 5,093 s each on 4 vCPUs (AMD EPYC, Intel Xeon).", "r²SCAN relaxation, 127 runs (168 atoms): 87 to 958 s each on 16 vCPUs (AMD EPYC, Intel Xeon).", "HSE06 single point, 4 runs (168 atoms): 447 to 773 s each on 16 vCPUs (AMD EPYC, Intel Xeon)."]}